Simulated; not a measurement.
{"formula": "MgAlON", "space_group": "Pca2_1", "property": "orbital make-up of the electronic states", "method": {"name": "r²SCAN, with Löwdin's projections of the states", "program": "our DFT code", "known_error": "In our tests on 61 crystals, our DFT code and VASP agreed within 0.05 eV on a centre and 1 point on a share nine times in ten, but another choice of orbitals often changes a share by 10 to 60% of itself, and typically moves a centre by 0.1 eV, or by 0.3 for an early metal's d and 0.7 for a metal's p."}, "notes": ["Our DFT code projects the states on free atoms' orbitals, made orthogonal by Löwdin's method, and our own script averages over energy, so counts and shares are approximate.", "A shell's centre is the mean energy of the middle 80% of its filled states, over all its element's atoms, and its marks are the means around their 10% and 90% points. Its count includes its share of the bonds, so a formally empty shell has one too.", "What a shell has below the lowest energy that is counted, as in the 2s bands of N, O and F, is left out, so its count can be short.", "Energies are from the valence-band top, and states are counted down to −12 eV. A shell may have gaps between its marks, so its centre is a mean and needn't be a level. Weight in a distant band can pull a mark far out, and the centre too.", "The shares of the highest filled and the lowest empty state are means over any states that are degenerate with them. Those within 0.3 eV can differ, since a flatter band nearby can outweigh that state.", "The remaining notes are on the crystal's structure and ground state.", "The gap in r²SCAN is typically 20 to 30% too narrow, by our tests."], "caution": "Some of these results are doubtful; see the notes after them.", "structure": {"cell": {"a": 5.525, "b": 6.355, "c": 5.062}, "sites": [["Mg", "4a", 0.0829, 0.1343, 0], ["Al", "4a", 0.0867, 0.6143, 0.0067], ["O", "4a", 0.067, 0.1382, 0.6016], ["N", "4a", 0.0975, 0.6105, 0.6374]], "relaxed_in": "r²SCAN", "starting_structure": "a calculated one from the Open Quantum Materials Database"}, "values": {"filled_shells": {"Al 3p": {"electrons_per_atom": 0.8, "centre_eV": -3.08, "lower_mark_eV": -4.9, "upper_mark_eV": -0.9}, "O 2p": {"electrons_per_atom": 5.4, "centre_eV": -3.5, "lower_mark_eV": -4.9, "upper_mark_eV": -1.9}, "N 2p": {"electrons_per_atom": 4.7, "centre_eV": -1.67, "lower_mark_eV": -4.4, "upper_mark_eV": -0.4}}, "shares_within_0.3_eV_of_the_valence_band_top_percent": {"N 2p": 90, "O 2p": 3, "Al 3p": 3, "the rest": 5}, "shares_within_0.3_eV_of_the_conduction_band_bottom_percent": {"N 2p": 3, "Al 3p": 2, "O 2p": 2, "the rest": 93}, "shares_of_the_highest_filled_state_percent": {"N 2p": 91, "O 2p": 3, "Al 3p": 2, "the rest": 4}, "shares_of_the_lowest_empty_state_percent": {"N 2p": 1, "Al 3p": 1, "the rest": 98}}, "ground_state": {"method": "r²SCAN", "program": "our DFT code", "energy_above_hull_meV_per_atom": 85, "magnetic_order": "none"}, "notes_on_the_results": {"notes": ["The rest of the states lies in shells that aren't named, such as most elements' outer s, or in no orbital, as between the atoms. At the conduction-band bottom it is so large that the named shells are a poor description. Most metals' empty p shells aren't projected on, so their neighbours' counts and shares take in part of that weight."]}, "run_times": {"this_property": ["Our DFT code, r²SCAN single point with density of states (16 atoms, 100 k-points, 990-point k-mesh for the density of states): 25 s on 16 vCPUs (AMD EPYC)."]}}